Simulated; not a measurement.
{"formula": "Zr4MoCu3", "space_group": "P4/mmm", "property": "a calculation that gave no result", "of": {"calculation": "magnetocrystalline anisotropy", "settings": {"functional": "r2SCAN", "self-consistent": false}}, "method": {"name": "magnetocrystalline anisotropy, for the crystal as relaxed in r²SCAN", "program": "dft"}, "notes": ["The remaining notes are on the crystal's structure and ground state.", "r²SCAN can give a metal moments that are too large, or that the real one lacks, and can choose the wrong order."], "structure": {"cell": {"a": 3.312, "c": 12.925}, "sites": [["Zr", "2g", 0, 0, 0.1243], ["Zr", "2g", 0, 0, 0.3758], ["Mo", "1c", 0.5, 0.5, 0], ["Cu", "1d", 0.5, 0.5, 0.5], ["Cu", "2h", 0.5, 0.5, 0.2491]], "relaxed_in": "r²SCAN", "starting_structure": "a calculated one from the Alexandria database"}, "ground_state": {"method": "r²SCAN", "program": "dft", "energy_above_hull_meV_per_atom": 55, "magnetic_order": "antiferromagnetic"}, "notes_on_the_results": {"notes": ["The anisotropy is not settled, since the spins' response to spin–orbit coupling could not be solved."]}, "run_times": {"this_calculation": ["r²SCAN single point with force-theorem magnetic anisotropy, stopped by an error (16 atoms, 162 k-points, spin-polarised): 56 s on 16 vCPUs (AMD EPYC)."]}}